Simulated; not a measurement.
{"formula": "HfZr2TiN4", "space_group": "P2/m", "property": "electric field gradients and quadrupole couplings", "method": {"name": "r²SCAN", "program": "dft", "known_error": "In our tests on 74 crystals, 83 quadrupole couplings of various elements lay typically 10% from the measured ones, and within 25% four times in five, though small ones can be far off."}, "notes": ["The gradients are for atoms at rest. Vzz is the tensor's principal value of largest size. A coupling is the size of eQVzz/h, for the isotope's tabulated quadrupole moment Q (Stone, IAEA, INDC(NDS)-0833, 2021). A site's number counts its element's sites in the structure's order.", "Spin–orbit coupling is left out, which can move the gradients at and beside Hf. In our tests it moved some heavy elements' by next to nothing, and Bi's in Bi₂Se₃ by over half."], "structure": {"cell": {"a": 5.489, "b": 3.178, "c": 5.515, "beta": 109.43}, "sites": [["Hf", "1a", 0, 0, 0], ["Zr", "1f", 0, 0.5, 0.5], ["Zr", "1g", 0.5, 0, 0.5], ["Ti", "1e", 0.5, 0.5, 0], ["N", "2m", 0.258, 0, 0.7634], ["N", "2n", 0.2497, 0.5, 0.2389]], "relaxed_in": "r²SCAN", "starting_structure": "a calculated one from the Alexandria database"}, "values": {"sites": {"Hf": {"Vzz_1e21_V_per_m2": 2.27, "asymmetry": 0.42, "isotope": "177Hf", "quadrupole_coupling_size_MHz": 185, "highest_NQR_line_MHz": 39.0}, "Zr1": {"Vzz_1e21_V_per_m2": -0.85, "asymmetry": 0.08, "isotope": "91Zr", "quadrupole_coupling_size_MHz": 3.62, "highest_NQR_line_MHz": 1.08}, "Zr2": {"Vzz_1e21_V_per_m2": -1.25, "asymmetry": 0.04, "isotope": "91Zr", "quadrupole_coupling_size_MHz": 5.32, "highest_NQR_line_MHz": 1.59}, "Ti": {"Vzz_1e21_V_per_m2": -0.21, "asymmetry": 0.25, "isotope": "49Ti", "quadrupole_coupling_size_MHz": 1.25, "highest_NQR_line_MHz": 0.265}, "N1": {"Vzz_1e21_V_per_m2": -0.75, "asymmetry": 0.07, "Vzz_axis": "along its bonds to Hf and Zr", "isotope": "14N", "quadrupole_coupling_size_MHz": 0.372, "highest_NQR_line_MHz": 0.285}, "N2": {"Vzz_1e21_V_per_m2": 0.67, "asymmetry": 0.01, "Vzz_axis": "along its bonds to Ti and Zr", "isotope": "14N", "quadrupole_coupling_size_MHz": 0.33, "highest_NQR_line_MHz": 0.249}}}, "ground_state": {"method": "r²SCAN", "program": "dft", "energy_above_hull_meV_per_atom": 60, "magnetic_order": "none"}, "notes_on_the_results": {"notes": ["By Löwdin's projections, N1's p orbital along the axis of Vzz holds 1.44 electrons, and the two across it 1.42 each on average; N2's p orbital along the axis of Vzz holds 1.41 electrons, and the two across it 1.43 each on average. These counts move charge from anions to cations, so they compare only between sites with like neighbours, and to about 0.03 electron. In our tests an imbalance of under 0.2 electron followed the gradient poorly.", "At Hf, Zr1, Zr2 and Ti, a coarser mesh of k-points may change the gradient by up to a quarter, or by 0.04 × 10²¹ V/m² where it is small."]}, "run_times": {"this_property": ["r²SCAN single point with electric field gradients, 2 runs (8 atoms): 12 s (1,920 k-points) and 34 s (4,290 k-points) on 16 vCPUs (AMD EPYC).", "r²SCAN single point (8 atoms, 960 k-points): 13 s on 16 vCPUs (AMD EPYC).", "Together these used 16 vCPU-minutes."]}}